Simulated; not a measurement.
{"formula": "ScPtSn", "space_group": "P-62m", "property": "shifts of the vibrations at Γ with pressure", "method": {"name": "harmonic modes at Γ, from force constants by perturbation theory in r²SCAN, in cells with 2% less and more volume, with the shape and atoms relaxed", "program": "The DFT code, with our own scripts for the modes and their slopes", "known_error": "In our only test on a metal, Sb, the slope was nearly twice the measured one, while in 14 insulators without moments, half of 62 measured slopes, all under 10 cm⁻¹ per GPa, were met within 0.4."}, "notes": ["A Grüneisen parameter is −d ln ν/d ln V, and a slope is that times the frequency over the bulk modulus, both at zero pressure and 0 K.", "In our tests, two codes' Grüneisen parameters differed by up to 0.15 for lines above 170 cm⁻¹, and mostly by up to 0.4 for those from 90 to 150, and none under 90 was compared. For a line near 90 cm⁻¹ that pressure softens fast, they were −5.9 and −4.4.", "In our tests on 20 non-magnetic metals in r²SCAN, 1.5 times the k-points along each axis changed the highest line's Grüneisen parameter by 3% or less in 18, and by 10 and 14% in the other two.", "The k-points can move a metal's low modes far: in our tests a denser mesh raised one by half in one metal, and made a large imaginary one real in another.", "The values leave out spin–orbit coupling.", "The remaining notes are on the crystal's structure and ground state.", "A real form can lie above another if it is made at high pressure or temperature. DFT can also misrank two forms, as r²SCAN puts rutile above anatase, and hcp Co above bcc."], "caution": "Some of these results are doubtful; see the notes after them.", "structure": {"cell": {"a": 7.383, "c": 3.723}, "sites": [["Sc", "3f", 0.3954, 0, 0], ["Pt", "1a", 0, 0, 0], ["Pt", "2d", "1/3", "2/3", 0.5], ["Sn", "3g", 0.7296, 0, 0.5]], "relaxed_in": "r²SCAN", "starting_structure": "a calculated one from the Materials Project"}, "values": {"highest_mode_slope_cm-1_per_GPa": 3.7, "highest_mode_gruneisen_parameter": 1.95, "least_gruneisen_parameter_of_modes_from_50_cm-1": 1.1, "modes": [{"frequency_cm-1": 67, "symmetry": "A1″", "allowed_in": "neither Raman nor infrared", "gruneisen_parameter": 3.1, "slope_cm-1_per_GPa": 1.6, "kinetic_energy_and_motion": "Pt 100%"}, {"frequency_cm-1": 75, "symmetry": "A2″", "allowed_in": "infrared", "gruneisen_parameter": 2.0, "slope_cm-1_per_GPa": 1.2, "kinetic_energy_and_motion": "Pt 81%, Sn 19%"}, {"frequency_cm-1": 85, "symmetry": "E′", "allowed_in": "Raman and infrared", "gruneisen_parameter": 1.1, "slope_cm-1_per_GPa": 0.8, "kinetic_energy_and_motion": "Pt 74%, Sn 26%"}, {"frequency_cm-1": 109, "symmetry": "E′", "allowed_in": "Raman and infrared", "gruneisen_parameter": 2.2, "slope_cm-1_per_GPa": 1.9, "kinetic_energy_and_motion": "Pt 98%"}, {"frequency_cm-1": 112, "symmetry": "A2′", "allowed_in": "neither Raman nor infrared", "gruneisen_parameter": 1.8, "slope_cm-1_per_GPa": 1.6, "kinetic_energy_and_motion": "Sn 76%, Sc 24%"}, {"frequency_cm-1": 127, "symmetry": "E″", "allowed_in": "Raman", "gruneisen_parameter": 1.4, "slope_cm-1_per_GPa": 1.5, "kinetic_energy_and_motion": "Sn 95%"}, {"frequency_cm-1": 139, "symmetry": "A1′", "allowed_in": "Raman", "gruneisen_parameter": 2.0, "slope_cm-1_per_GPa": 2.2, "kinetic_energy_and_motion": "Sn 63%, Sc 37%"}, {"frequency_cm-1": 146, "symmetry": "E′", "allowed_in": "Raman and infrared", "gruneisen_parameter": 3.1, "slope_cm-1_per_GPa": 3.6, "kinetic_energy_and_motion": "Sc 72%, Pt 24%"}, {"frequency_cm-1": 158, "symmetry": "A2″", "allowed_in": "infrared", "gruneisen_parameter": 2.1, "slope_cm-1_per_GPa": 2.7, "kinetic_energy_and_motion": "Pt 52%, Sc 39%"}, {"frequency_cm-1": 162, "symmetry": "E″", "allowed_in": "Raman", "gruneisen_parameter": 2.8, "slope_cm-1_per_GPa": 3.6, "kinetic_energy_and_motion": "Sc 95%"}, {"frequency_cm-1": 163, "symmetry": "E′", "allowed_in": "Raman and infrared", "gruneisen_parameter": 2.1, "slope_cm-1_per_GPa": 2.8, "kinetic_energy_and_motion": "Sn 51%, Sc 26%, Pt 23%"}, {"frequency_cm-1": 180, "symmetry": "E′", "allowed_in": "Raman and infrared", "gruneisen_parameter": 1.93, "slope_cm-1_per_GPa": 2.8, "kinetic_energy_and_motion": "Sn 73%, Pt 26%"}, {"frequency_cm-1": 194, "symmetry": "A2″", "allowed_in": "infrared", "gruneisen_parameter": 1.85, "slope_cm-1_per_GPa": 2.9, "kinetic_energy_and_motion": "Sc 48%, Sn 39%"}, {"frequency_cm-1": 220, "symmetry": "E′", "allowed_in": "Raman and infrared", "gruneisen_parameter": 2.01, "slope_cm-1_per_GPa": 3.5, "kinetic_energy_and_motion": "Sc 87%"}, {"frequency_cm-1": 226, "symmetry": "A1′", "allowed_in": "Raman", "gruneisen_parameter": 1.94, "slope_cm-1_per_GPa": 3.5, "kinetic_energy_and_motion": "Sc 63%, Sn 37%"}, {"frequency_cm-1": 237, "symmetry": "A2′", "allowed_in": "neither Raman nor infrared", "gruneisen_parameter": 1.95, "slope_cm-1_per_GPa": 3.7, "kinetic_energy_and_motion": "Sc 76%, Sn 24%"}], "bulk_modulus_GPa": 126, "percent_change_of_axes_for_1_percent_of_volume": {"a": 0.17, "c": 0.66}}, "ground_state": {"method": "r²SCAN", "program": "dft", "energy_above_hull_meV_per_atom": 36, "magnetic_order": "none"}, "notes_on_the_results": {"notes": ["If it's really a metal, free electrons largely hide the infrared lines.", "Its harmonic spectrum, by frozen waves, has a mode of 49i cm⁻¹ at A, so the crystal may distort at 0 K, and all of this is for the undistorted structure.", "The remaining notes are on the crystal's structure and ground state.", "The crystal lies 36 meV per atom above another structure of this formula, one from OQMD in space group F-43m."]}, "run_times": {"this_property": ["r²SCAN relaxation in a fixed cell, 5 runs (9 atoms, 637 k-points): from 9 s (3 steps) to 17 s (4 steps) on 16 vCPUs (AMD EPYC), summing to 62 s.", "r²SCAN DFPT Γ-point phonons with their ground state, 3 runs (9 atoms, 637 k-points): 9.4 to 16 min each on 16 vCPUs (AMD EPYC), summing to 38 min.", "Together these used 11 vCPU-hours."]}}